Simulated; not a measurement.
{"step": "Mo(C2H5)F3* → Mo(C2H5)F2* + F*", "face": "Mo(110)", "about": "Part of a network of reactions for the thermal atomic layer deposition of Mo on itself. The slab was cut from the crystal at rev-vdW-DF2's lattice (a = 3.149 Å), and is 6.7 Å thick, with its lowest 50% of atoms held. In rev-vdW-DF2's tests of this slab with Cl, CO and an adatom, a finer k-mesh than the energies' moved an energy of adsorption by up to 0.03 eV (1.5%), a wider cell (where the site was the same) by 0.02 eV (0.8%), and more held layers by 0.02 eV (0.9%), where the percentages are of those energies' mean size. ", "method": "Plane-wave PAW DFT in our DFT code. rev-vdW-DF2 made the structures and vibrations, from starts that learned potentials proposed, and r²SCAN+rVV10, optB88-vdW and RPBE are single points on those structures. optB88-vdW is close kin to rev-vdW-DF2, so their agreement shows little, and RPBE has no dispersion, so it binds large fragments too weakly. A star marks what is adsorbed. Each fragment is alone in its cell on a clean face, where a film that grows is crowded and rough. Energies are electronic, with no zero-point energy unless they say so. The slab is Mo64, with its lowest 32 atoms held, in a cell of 1.12 nm² by 25 Å, with a dipole correction. Its k-mesh is 2×2 shifted for structures and 3×3 for energies, which are extrapolated from a Gaussian smearing of 0.2 eV. Each energy had a search for lower electronic states. rev-vdW-DF2's also tested for a magnet, and the other methods have spin only where it found one. Wavenumbers are with the slab held still, so by the reduced mass the stretch of a bond to one of its atoms is too low, by up to about half where that atom is much the lighter. Reactants and products are each at their lowest found, and apart, from runs that aren't among those timed here. Atoms count as bonded within 1.22 times the sum of their covalent radii plus 0.1 Å, and hollows of different stacking aren't told apart.", "search": "The learned potential PET-MAD began 18 scans and 40 guesses with the bonds half made, and refined the lowest, which it also tried at 24 other places. Another learned potential climbed from 32 copies of the lowest tops. DFT tried 3 of the lowest paths, and a lower one may exist. Moves between sites and conformers are taken to be faster than the step. One calculator jumped between all these structures, which is the likely cause of any warning on its trajectory's energy.", "known_errors": ["Against 15 barriers of small molecules on Ru, Rh, Ir and NiAl, derived from measurements (three are those of functionals that match molecular beams, one of them RPBE), the mean absolute error was 0.41 eV (46% of the mean size) in rev-vdW-DF2, 0.50 (55%) in r²SCAN+rVV10, 0.35 (39%) in optB88-vdW and 0.16 (18%) in RPBE. On average rev-vdW-DF2 put the 7 from the gas 0.56 eV (77%) too low, the 5 splittings on the surface 0.29 eV (31%) too low and the 3 recombinations 0.28 eV (22%) too high. In rev-vdW-DF2, 29 differences between them of over 0.2 eV (0.87 on average) were 58% off, and 86% had the right sign. So rev-vdW-DF2 missed our pass mark (0.2 eV and 25%, with differences under 50% off and 85% right in sign). RPBE met it. Trends between faces are barely tested. No measured case had a halogen, a precursor or a large ligand, or was on Mo or a silicide.", "In all 26 whole reactions that were checked against tabulated enthalpies (of metal halides, carbonyls and RuO₄), all four methods put the way from the gaseous precursor to the film too far uphill, by a mean 1.6 to 1.9 eV a molecule (47% to 57% of the mean size). Their spread doesn't show this error, and how it's shared among the steps is unknown.", "A random 162 steps were searched again on PET-MAD alone, about three times as hard and from another seed. In rev-vdW-DF2 its top was over 0.1 eV lower (about 14% of a typical barrier) in 24, and that much higher in 11. Only 10 of the lower ones were converged saddles that lead to the products, and those were at most 0.5 eV lower.", "As a test of the program alone, VASP made r²SCAN+rVV10 single points on the same structures for 1099 steps of smaller fragments without spin. Its barriers differed from our DFT code's by a mean 0.004 eV (0.6% of their mean size), and by at most 0.03."], "outcome": "The top is a saddle that was converged on DFT's forces, with a negative curvature along its mode. DFT relaxations from its two sides gave the structures before and after it. Those could stop at 0.05 eV/Å, so either may be a shelf and no true minimum.", "top_above_the_reactants_eV": {"rev-vdW-DF2": 0.45, "r²SCAN+rVV10": 0.52, "optB88-vdW": 0.44, "RPBE": 0.36, "range": "0.16 eV, 36% of their mean size (0.08 eV without RPBE)"}, "reaction_energy_eV": {"rev-vdW-DF2": -0.04, "r²SCAN+rVV10": -0.01, "optB88-vdW": -0.04, "RPBE": -0.17, "range": "0.16 eV, of values near zero (0.03 eV without RPBE)", "signs": "too near zero to tell"}, "rates": {"about": "By transition-state theory, at kT/h over the highest in free energy of the top and the two sides, with no tunnelling, diffusion or count of equivalent paths. Where two fragments meet, a constant is per site, and is to be multiplied by both coverages. The adsorbate's atoms vibrate harmonically on a rigid slab, with imaginary modes and those under 50 cm⁻¹ raised to that, which understates the entropy of what is loosely bound.", "°C": [200, 300, 400], "forward": {"rev-vdW-DF2_zero_point_change_to_the_top_eV": -0.02, "rev-vdW-DF2_prefactor_over_the_top_at_300_°C_per_s": "2.1e+13", "log10_rate_constant_per_s": {"rev-vdW-DF2": [8.7, 9.5, 10.1], "r²SCAN+rVV10": [7.9, 8.9, 9.6], "optB88-vdW": [8.8, 9.7, 10.2], "RPBE": [9.7, 10.4, 10.8], "range": [1.8, 1.5, 1.2], "range_without_RPBE": [0.9, 0.8, 0.6]}}, "backward": {"rev-vdW-DF2_zero_point_change_to_the_top_eV": -0.01, "rev-vdW-DF2_prefactor_over_the_top_at_300_°C_per_s": "7.7e+12", "log10_rate_constant_per_s": {"rev-vdW-DF2": [7.7, 8.6, 9.3], "r²SCAN+rVV10": [7.3, 8.3, 9.0], "optB88-vdW": [7.9, 8.8, 9.4], "RPBE": [7.3, 8.3, 9.0], "range": [0.6, 0.5, 0.4], "range_without_RPBE": [0.6, 0.5, 0.4]}}}, "in_rev-vdW-DF2": {"apart": {"Mo(C2H5)F3*": "Mo to 4 Mo; C to 1 Mo; H to 1 Mo; F to 1 Mo (×3)", "Mo(C2H5)F2*": "Mo to 4 Mo; C to 1 Mo; H to 1 Mo; F to 1 Mo", "F*": "F to 3 Mo"}, "along_the_path": {"before": {"eV_against_the_top_on_the_structures_mesh": -0.06, "parting_Mo1–F11_Å": 2.4, "bonded": "Mo to 4 Mo; C to 1 Mo; H to 1 Mo; F to 1 Mo; F to 2 Mo"}, "top": {"eV_against_the_top_on_the_structures_mesh": 0.0, "parting_Mo1–F11_Å": 2.95, "bonded": "Mo to 4 Mo; C to 1 Mo; H to 1 Mo; F to 1 Mo; F to 3 Mo"}, "after": {"eV_against_the_top_on_the_structures_mesh": 0.0, "parting_Mo1–F11_Å": 3.06, "bonded": "Mo to 4 Mo; C to 1 Mo; H to 1 Mo; F to 1 Mo; F to 3 Mo"}}, "at_the_top": {"bonds_to_the_slab_Å": {"Mo1–Mo(s)": [2.52, 2.64, 2.97, 3.12], "C2–Mo(s)": [2.41], "H4–Mo(s)": [2.0], "F10–Mo(s)": [2.22], "F11–Mo(s)": [2.15, 2.32, 2.49]}, "own_bonds_Å": {"Mo1–C2": 2.14, "C2–H4": 1.16, "C2–C5": 1.53, "Mo1–F9": 1.91, "Mo1–F10": 2.0}, "bader_charge_e": -1.3, "bader_charges_e": {"Mo1": 1.13, "C2": -0.37, "C5": 0.02, "F9": -0.66, "F10": -0.69, "F11": -0.73}, "work_function_eV": {"clean": 4.84, "with_it": 4.57}, "d_band_centre_of_the_bonded_atoms_when_clean_eV": -0.21, "largest_move_of_a_slab_atom_Å": 0.18, "wavenumbers_cm-1": "44 48 55 76 102 110 140 175 180 194 194 238 249 312 341 470 482 583 636 901 958 970 1132 1215 1349 1387 1421 1425 2203 2906 2937 2971 2978", "structure_Å": "Mo1 0.00 0.00 2.11; C2 -1.40 -1.56 2.57; H3 -2.18 -0.99 3.11; H4 -2.03 -2.15 1.80; C5 -0.72 -2.59 3.48; H6 -1.47 -3.26 3.92; H7 0.01 -3.20 2.92; H8 -0.18 -2.11 4.31; F9 -1.10 1.25 3.04; F10 1.65 -1.11 2.29; F11 2.22 1.87 1.58; Mo(s) -1.13 -1.40 0.18; Mo(s) -2.02 1.18 0.05; Mo(s) 1.65 -1.44 0.10; Mo(s) 0.67 1.20 0.00; Mo(s) 2.48 3.78 0.00; Mo(s) 3.50 1.13 0.03"}}, "doubts": ["Some of these results are doubtful; see the notes after them."], "notes_on_the_results": {"doubts": ["On a rigid slab the saddle has no imaginary mode, so its lowest one is left out of the rates."]}, "run_times": ["a search for a fragment's poses with the learned potential PET-MAD (75 atoms): 407 s on 16 vCPUs (AMD EPYC).", "a search for a step's saddles with the learned potential PET-MAD (75 atoms): 1,402 s on 16 vCPUs (AMD EPYC).", "rev-vdW-DF2 search for a saddle and its ends in our DFT code, with the learned potential PET-MAD choosing the steps, 2 runs (75 atoms): 1,671 to 1,830 s each on 16 vCPUs (AMD EPYC, Intel Xeon).", "rev-vdW-DF2 relaxation of a slab in our DFT code (64 atoms): 29 s on 16 vCPUs (AMD EPYC).", "rev-vdW-DF2 single point on a slab in our DFT code, with a search for lower electronic states, 3 runs (64 to 75 atoms): 20 to 776 s each on 16 vCPUs (AMD EPYC, Intel Xeon).", "r²SCAN+rVV10 single point on a slab in our DFT code, with a search for lower electronic states, 2 runs (64 to 75 atoms): 166 to 339 s each on 16 vCPUs (AMD EPYC).", "optB88-vdW single point on a slab in our DFT code, with a search for lower electronic states, 2 runs (64 to 75 atoms): 41 to 223 s each on 16 vCPUs (AMD EPYC, Intel Xeon).", "RPBE single point on a slab in our DFT code, with a search for lower electronic states, 2 runs (64 to 75 atoms): 45 to 50 s each on 16 vCPUs (AMD EPYC).", "searches for saddles and their ends with a learned potential, and not DFT (75 atoms): 15 s on one shared H100.", "rev-vdW-DF2 force constants of an adsorbate by finite differences in our DFT code, 2 runs (75 atoms): 434 to 1,032 s each on 16 vCPUs (AMD EPYC, Intel Xeon)."]}